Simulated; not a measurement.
{"formula": "C8H10CoN4O6S2", "space_group": "P-1", "property": "Bader charges", "method": {"name": "r²SCAN+rVV10, with Bader's analysis of the density", "program": "our DFT code", "known_error": "In our tests on over 100 crystals, our DFT code's and VASP's mean charges of an element differed by 0.01 e in the median, and by about 0.3 e at most, in perchlorates, where our DFT code's match a calculation with all the electrons."}, "notes": ["Sites are numbered by element in the order of the structure's list, and are given only where an element's atoms differ by 0.05 e or more.", "A Bader charge is not an oxidation state: in a salt it's usually smaller, and in an alloy it also counts how the atoms share the space.", "Our own script averages the atoms' charges, and gives any maximum of the density on a bond between two like atoms of a non-metal or metalloid to those atoms.", "The remaining notes are on the crystal's structure and ground state.", "Without a U, the gap in r²SCAN+rVV10 of a compound with moments on an open d shell can be several times too narrow.", "r²SCAN+rVV10 can choose the wrong magnetic order, or give one to a crystal that really has none."], "caution": "The crystal's structure or ground state is in some doubt; see the notes after the results.", "values": {"mean_charges_e": {"Co": 1.37, "C": 0.84, "O": -1.27, "N": -1.35, "H": 0.5, "S": 0.0}, "charges_of_unlike_sites_e": {"C1": 1.27, "C2": 0.03, "C3": 0.8, "C4": 1.26, "H1": 0.54, "H2": 0.12, "H3": 0.65, "H4": 0.63, "H5": 0.54}, "mean_basin_volumes_Å3": {"Co": 10.1, "C": 7.2, "O": 16.3, "N": 13.1, "H": 2.6, "S": 28.4}}, "structure": {"cell": {"a": 6.889, "b": 6.9, "c": 7.219, "alpha": 91.38, "beta": 103.83, "gamma": 114.4}, "sites": [["Co", "1a", 0, 0, 0], ["C", "2i", 0.1071, 0.7993, 0.6533], ["C", "2i", 0.1831, 0.6519, 0.7285], ["C", "2i", 0.2617, 0.8003, 0.3849], ["C", "2i", 0.3112, 0.591, 0.6391], ["O", "2i", -0.0005, 0.8788, 0.7242], ["O", "2i", 0.2424, 0.2843, 0.9875], ["O", "2i", 0.4009, 0.4678, 0.702], ["N", "2i", 0.1486, 0.8643, 0.4808], ["N", "2i", 0.346, 0.6689, 0.4693], ["H", "2i", 0.089, 0.9688, 0.4151], ["H", "2i", 0.1531, 0.5937, 0.861], ["H", "2i", 0.2966, 0.3362, 0.8747], ["H", "2i", 0.362, 0.3648, 0.1031], ["H", "2i", 0.4388, 0.6198, 0.4032], ["S", "2i", 0.2997, 0.8821, 0.1728]], "relaxed_in": "r²SCAN+rVV10", "starting_structure": "a measured one from the Crystallography Open Database"}, "ground_state": {"method": "r²SCAN+rVV10", "program": "our DFT code", "energy_above_hull_meV_per_atom": 133, "magnetic_order": "ferromagnetic", "kind_of_order_is_decided_in_this_method": false}, "notes_on_the_results": {"notes": ["The remaining notes are on the crystal's structure and ground state.", "The magnetic order is undecided, since the lowest states are too close to rank with confidence.", "The gap depends on the order: in r²SCAN+rVV10 and on the same k-points, another state, with opposed spins and no net moment, has a gap that is 0.06 eV wider."]}, "run_times": {"this_property": ["Our DFT code, r²SCAN+rVV10 single point with Bader charges (31 atoms, 144 k-points, spin-polarised): 92 s on 16 vCPUs (AMD EPYC)."]}}